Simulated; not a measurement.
{"formula": "Ba2Pt4Ga3Sb", "space_group": "P-4m2", "property": "orbital make-up of the electronic states", "method": {"name": "r²SCAN, with Löwdin's projections of the states", "program": "our DFT code", "known_error": "In our tests on 61 crystals, our DFT code and VASP agreed within 0.05 eV on a centre and 1 point on a share nine times in ten, but another choice of orbitals often changes a share by 10 to 60% of itself, and typically moves a centre by 0.1 eV, or by 0.3 for an early metal's d and 0.7 for a metal's p."}, "notes": ["Our DFT code projects the states on free atoms' orbitals, made orthogonal by Löwdin's method, and our own script averages over energy, so counts and shares are approximate.", "A shell's centre is the mean energy of the middle 80% of its filled states, over all its element's atoms, and its marks are the means around their 10% and 90% points. Its count includes its share of the bonds, so a formally empty shell has one too.", "Energies are from the Fermi level, and states are counted down to −12 eV, or −17 for Ba 5p, Ga 4s, Ga 4p, Sb 5s and Sb 5p. A shell may have gaps between its marks, so its centre is a mean and needn't be a level. Weight in a distant band can pull a mark far out, and the centre too.", "Densities of states are of both spins, and are converged to about 5%, except beside narrow peaks and in dips. Those at the Fermi level are averaged over about 0.1 eV, so beside a steep edge they take in its tail.", "The rest of the states lies in shells that aren't named, such as most elements' outer s, or in no orbital, as between the atoms. Most metals' empty p shells aren't projected on, so their neighbours' counts and shares take in part of that weight.", "The empty d shell of Ba is projected on for the shares, and not for the counts.", "The d shell of Ba is wide enough to take in part of the neighbours' states, so its weight at the Fermi level can be too high.", "These states are calculated without spin–orbit coupling, which would split Ba 5p, Pt 5d and Sb 5p."], "structure": {"cell": {"a": 4.609, "c": 10.25}, "sites": [["Ba", "2g", 0, 0.5, 0.2415], ["Pt", "1a", 0, 0, 0], ["Pt", "1b", 0.5, 0.5, 0], ["Pt", "2g", 0, 0.5, 0.6302], ["Ga", "1c", 0.5, 0.5, 0.5], ["Ga", "2g", 0, 0.5, 0.884], ["Sb", "1d", 0, 0, 0.5]], "relaxed_in": "r²SCAN", "starting_structure": "a calculated one from the Alexandria database"}, "values": {"filled_shells": {"Ba 5p": {"electrons_per_atom": 5.9, "centre_eV": -13.25, "lower_mark_eV": -13.5, "upper_mark_eV": -11.7}, "Pt 5d": {"electrons_per_atom": 9.1, "centre_eV": -3.26, "lower_mark_eV": -4.9, "upper_mark_eV": -1.8}, "Ga 4s": {"electrons_per_atom": 1.4, "centre_eV": -6.4, "lower_mark_eV": -8.3, "upper_mark_eV": -1.3}, "Ga 4p": {"electrons_per_atom": 2.2, "centre_eV": -3.2, "lower_mark_eV": -7.8, "upper_mark_eV": -0.5}, "Sb 5s": {"electrons_per_atom": 1.6, "centre_eV": -9.76, "lower_mark_eV": -11.5, "upper_mark_eV": -3.2}, "Sb 5p": {"electrons_per_atom": 3.5, "centre_eV": -3.66, "lower_mark_eV": -6.9, "upper_mark_eV": -0.5}}, "states_at_the_fermi_level_per_eV_per_atom": 0.36, "mean_states_per_eV_per_atom_in_ranges_from_the_fermi_level": {"−1.5 to 0 eV": 0.45, "−0.3 to 0 eV": 0.42, "0 to 0.3 eV": 0.35, "0 to 1.5 eV": 0.43}, "shares_at_the_fermi_level_percent": {"Ga 4p": 30, "Pt 5d": 25, "Ba 5d": 17, "Sb 5p": 9, "Ga 4s": 7, "Sb 5s": 1, "the rest": 11}, "states_at_the_fermi_level_per_eV_per_atom_of_its_element": {"Ba 5d": 0.3, "Pt 5d": 0.23, "Ga 4s": 0.088, "Ga 4p": 0.37, "Sb 5s": 0.03, "Sb 5p": 0.31}}, "ground_state": {"method": "r²SCAN", "program": "our DFT code", "energy_above_hull_meV_per_atom": 51, "magnetic_order": "none"}, "notes_on_the_results": {"notes": ["Within 1.5 eV of the Fermi level the density of states, per eV and atom and averaged over about 0.1 eV, is highest (0.60) at −0.90 eV. Within 1.5 eV of the Fermi level it is lowest (0.27) at −1.20 eV."]}, "run_times": {"this_property": ["Our DFT code, r²SCAN single point with density of states, 2 runs (10 atoms, 256 k-points, 1,372-point k-mesh for the density of states): 35 s each on 16 vCPUs (AMD EPYC).", "Of these, the runs added for the analysis of the shells (methods run: r²SCAN) used 9.3 vCPU-minutes.", "Of these, the runs added for the analysis of the Fermi level (methods run: r²SCAN) used 9.3 vCPU-minutes.", "A calculation may also rest on runs that weren't added for it."]}}